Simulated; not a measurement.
{"formula": "C5H4CdN2O5", "space_group": "P2_1/c", "property": "electric field gradients and quadrupole couplings", "method": {"name": "r²SCAN+rVV10", "program": "dft", "known_error": "In our tests on 74 crystals, 83 quadrupole couplings of various elements lay typically 10% from the measured ones, and within 25% four times in five, though small ones can be far off."}, "notes": ["The gradients are for atoms at rest. Vzz is the tensor's principal value of largest size. A coupling is the size of eQVzz/h, for the isotope's tabulated quadrupole moment Q (Stone, IAEA, INDC(NDS)-0833, 2021). A site's number counts its element's sites in the structure's order.", "Our tests had no ²H, and no ¹⁴N in a molecule. Where water or a CH₃, NH₃ or NH₄ group turns, a measured coupling is an average, and can be far smaller.", "The remaining notes are on the crystal's structure and ground state.", "The gap in r²SCAN+rVV10 is typically 20 to 30% too narrow, by our tests."], "caution": "Some of these results are doubtful; see the notes after them.", "structure": {"cell": {"a": 6.275, "b": 9.92, "c": 10.862, "beta": 109.76}, "sites": [["Cd", "4e", 0.0557, 0.0693, 0.1684], ["C", "4e", 0.0872, 0.2186, 0.8958], ["C", "4e", 0.1874, 0.1544, 0.4618], ["C", "4e", 0.2378, 0.5617, 0.9625], ["C", "4e", 0.3102, 0.1176, 0.5895], ["C", "4e", 0.4264, 0.1887, 0.7141], ["O", "4e", 0.0155, 0.2176, 0.7737], ["O", "4e", 0.0721, 0.1164, 0.9636], ["O", "4e", 0.3187, 0.6271, 0.4331], ["O", "4e", 0.4082, 0.1833, 0.2164], ["O", "4e", 0.458, 0.6166, 0.6931], ["N", "4e", 0.1471, 0.0409, 0.3849], ["N", "4e", 0.3367, 0.5193, 0.0855], ["H", "4e", 0.2368, 0.6655, 0.9322], ["H", "4e", 0.3848, 0.6214, 0.5291], ["H", "4e", 0.4379, 0.6206, 0.3949], ["H", "4e", 0.4269, 0.5804, 0.1635]], "relaxed_in": "r²SCAN+rVV10", "starting_structure": "a measured one from the Crystallography Open Database"}, "values": {"sites": {"Cd": {"Vzz_1e21_V_per_m2": -10.9, "asymmetry": 0.51}, "C1": {"Vzz_1e21_V_per_m2": 3.39, "asymmetry": 0.31}, "C2": {"Vzz_1e21_V_per_m2": -1.43, "asymmetry": 0.11}, "C3": {"Vzz_1e21_V_per_m2": -2.78, "asymmetry": 0.48}, "C4": {"Vzz_1e21_V_per_m2": -1.93, "asymmetry": 0.45}, "C5": {"Vzz_1e21_V_per_m2": 3.37, "asymmetry": 0.2}, "O1": {"Vzz_1e21_V_per_m2": -11.9, "asymmetry": 0.53, "isotope": "17O", "quadrupole_coupling_size_MHz": 7.38, "highest_NQR_line_MHz": 2.11}, "O2": {"Vzz_1e21_V_per_m2": 10.6, "asymmetry": 0.78, "isotope": "17O", "quadrupole_coupling_size_MHz": 6.58, "highest_NQR_line_MHz": 1.8}, "O3": {"Vzz_1e21_V_per_m2": -14.2, "asymmetry": 0.68, "isotope": "17O", "quadrupole_coupling_size_MHz": 8.81, "highest_NQR_line_MHz": 2.46}, "O4": {"Vzz_1e21_V_per_m2": -12.3, "asymmetry": 0.8, "isotope": "17O", "quadrupole_coupling_size_MHz": 7.63, "highest_NQR_line_MHz": 2.09}, "O5": {"Vzz_1e21_V_per_m2": -13.8, "asymmetry": 0.41, "isotope": "17O", "quadrupole_coupling_size_MHz": 8.52, "highest_NQR_line_MHz": 2.48}, "N1": {"Vzz_1e21_V_per_m2": -5.31, "asymmetry": 0.38, "Vzz_axis": "at 50° to its shortest bond (to C)", "isotope": "14N", "quadrupole_coupling_size_MHz": 2.63, "highest_NQR_line_MHz": 2.22}, "N2": {"Vzz_1e21_V_per_m2": 2.94, "asymmetry": 0.85, "Vzz_axis": "at 83° to the line to its nearest atom, an H", "isotope": "14N", "quadrupole_coupling_size_MHz": 1.46, "highest_NQR_line_MHz": 1.4}, "H1": {"Vzz_1e21_V_per_m2": 2.65, "asymmetry": 0.06, "isotope": "2H", "quadrupole_coupling_size_MHz": 0.183, "highest_NQR_line_MHz": 0.14}, "H2": {"Vzz_1e21_V_per_m2": 3.19, "asymmetry": 0.14, "isotope": "2H", "quadrupole_coupling_size_MHz": 0.22, "highest_NQR_line_MHz": 0.173}, "H3": {"Vzz_1e21_V_per_m2": 3.77, "asymmetry": 0.12, "isotope": "2H", "quadrupole_coupling_size_MHz": 0.261, "highest_NQR_line_MHz": 0.203}, "H4": {"Vzz_1e21_V_per_m2": 2.41, "asymmetry": 0.13, "isotope": "2H", "quadrupole_coupling_size_MHz": 0.166, "highest_NQR_line_MHz": 0.13}}}, "ground_state": {"method": "r²SCAN+rVV10", "program": "dft", "energy_above_hull_meV_per_atom": 119, "magnetic_order": "none"}, "notes_on_the_results": {"notes": ["By Löwdin's projections, N1's p orbital along the axis of Vzz holds 1.55 electrons, and the two across it 1.23 each on average; N2's p orbital along the axis of Vzz holds 1.18 electrons, and the two across it 1.39 each on average. These counts move charge from anions to cations, so they compare only between sites with like neighbours, and to about 0.03 electron. In our tests such counts followed large changes of a gradient, but not always those of about 10%.", "Where the asymmetry is near 1, Vzz's sign and axis say little."]}, "run_times": {"this_property": ["r²SCAN+rVV10 single point with electric field gradients (68 atoms, 60 k-points): 31 s on 16 vCPUs (AMD EPYC).", "r²SCAN+rVV10 single point (68 atoms, 60 k-points): 41 s on 16 vCPUs (AMD EPYC).", "Together these used 19 vCPU-minutes."]}}